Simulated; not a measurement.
{"material": "amorphous SiO₂/largely crystalline HfO₂ with an oxide layer of 50% Ac and 50% Ce, at 3.6×10¹⁴ cations/cm²", "family": "thinner and thicker dipole layers between amorphous silica and largely crystalline hafnia", "design": {"dopant": "Ce", "codopant": "Ac", "share": 50, "cations": 4}, "added_cations_1e14_per_cm2": {"Ac": 1.81, "Ce": 1.81}, "method": "Learned potentials made this structure. NEP89 quenched the two films, and PET-MAD relaxed them, and then, with every mass set to 25 u, melted the middle of the stack at 5000 K, held it at 3200 K for 4.5 ps, cooled it to 1400 K in 9 ps and then to 100 K, and relaxed it. r²SCAN at 500 eV (PAW, Γ point, dipole correction) then relaxed it for up to 12 steps, towards 0.12 eV/Å. Atoms tagged 0 stayed where the potentials put them, and those tagged 2 moved as one body. The undoped stacks' and crystalline oxides' values were calculated beforehand in the DFT code, with the same PAW files. A threshold shift is the vacuum step of a blank, which is the same stack with a layer of HfO₂, less this stack's. The blank's layer has as many cations as this one. What HSE06 adds to the blank is taken from a blank with eight. No cell was tested for whether bonds still join the silica to the hafnia.", "check_against_measurements": "At this dose the method failed its check. With La, Al and Y, mean shifts from the blank were 0.165 V off, where predicting no shift gives 0.166, though the three came out in the measured order. From the stack with no layer, which wasn't the check's zero, they were 0.05 V off. The measured values were interpolated or scaled from other doses, and the other elements and quantities are unchecked at this one. No measured shift was compared for Ac. No measured shift was compared for Ce.", "limits": "There is no silicon channel, gate metal or fixed charge, and the layer was put at the interface by hand. The potentials have no explicit long-range electrostatics. PET-MAD's energies favour large dipoles more than r²SCAN's do, so it probably exaggerates differences between layers. The slab's free faces can set its gap. The melt's height is fixed by an assumed volume for each oxide, which the added thickness mostly repeats.", "note": "This is one small glass. Its step scatters from glass to glass by 0.6 to 1.2 V, depending on the layer, so only the mean of many is a prediction. A state's shares are as the DFT code divides it among the atoms, and another division would give other shares.", "zero_of_the_shifts": "The blank only adds HfO₂ to HfO₂, which should shift nothing, yet its vacuum step lies 0.21 ± 0.05 V from that of the stack with no layer, for an unknown cause. So the zero of these shifts is unsure by about that much, and those from the blank were mostly more negative than the measured ones.", "threshold_shift_of_all_cells_V": {"mean": -0.385, "standard_error": 0.079, "cells": 124, "mean_from_the_stack_with_no_layer": -0.179}, "r2SCAN": {"vacuum_step_hafnia_less_silica_eV": -2.122, "slab_gap_eV": 1.222, "highest_filled_state_shares": {"Si": 0.03, "O": 0.93, "Hf": 0.0, "Ac": 0.0, "Ce": 0.04}, "lowest_empty_state_shares": {"Si": 0.0, "O": 0.04, "Hf": 0.0, "Ac": 0.0, "Ce": 0.96}, "threshold_shift_V": 0.682, "largest_force_left_eV_per_angstrom": 0.695, "dopants": {"Ac": {"effective_coordination_number": 6.39, "oxygen_bond_angstrom": 2.586, "share_of_its_oxygens_on_Si": 0.58, "share_of_its_oxygens_on_Hf": 0.5}, "Ce": {"effective_coordination_number": 4.3, "oxygen_bond_angstrom": 2.189, "share_of_its_oxygens_on_Si": 0.8, "share_of_its_oxygens_on_Hf": 0.3}}, "Si_O_Si_bridges": 39, "oxygens_on_one_Si": 18, "O_O_bonds": 0}, "structure_from_the_learned_potentials": {"cell_angstrom": [10.5, 10.5, 28.0], "elements": "Si Si Si O O Si O Si O O O O O Si O Si O Si O O O Si O O Si O O O O O Si Si Si O Si Si O Si O O O O Si O Si O O O O O Si Si O O O Si Si O O O Si O O Si O O O O O O O O O O Hf O Hf Hf Hf O O Hf O O O O O O Hf Hf O Hf Hf O O Hf Hf O O Hf Hf Hf O O O Hf O Hf O Hf Hf O O O O O Hf O O Hf O O O O O O O O O O Hf O O O O O Hf O O Hf O O O Hf O O O Ac Ac O O O O Ce Ce", "tags": "01111111100001010101110111110010001100111110011111000000000100001001011121112222112112211221212212122121211122121112112211112121121122212122222111111111111", "positions_angstrom": [[6.223, 4.49, 6.463], [5.274, 4.531, 9.133], [9.182, 2.215, 10.446], [2.932, 5.219, 11.009], [10.33, 9.46, 13.444], [2.525, 5.437, 9.442], [1.24, 4.583, 9.167], [8.122, 4.472, 17.207], [9.507, 5.432, 17.332], [4.187, 0.811, 5.813], [7.568, 8.087, 5.915], [6.368, 3.982, 7.991], [7.666, 4.291, 5.716], [5.543, 7.972, 15.452], [9.73, 7.758, 7.396], [3.843, 3.97, 11.592], [4.166, 2.169, 8.007], [7.131, 1.206, 12.033], [9.373, 4.705, 7.65], [7.988, 2.528, 11.53], [4.953, 3.572, 10.43], [1.3, 9.642, 14.137], [4.89, 8.663, 6.268], [4.052, 8.031, 9.548], [8.775, 9.757, 13.728], [3.793, 4.964, 8.526], [6.204, 7.973, 11.173], [6.961, 0.192, 10.754], [3.679, 10.112, 8.106], [10.27, 10.38, 7.123], [7.518, 0.219, 9.203], [9.988, 9.17, 8.137], [6.169, 7.696, 6.724], [6.127, 0.39, 8.288], [5.581, 7.498, 9.724], [6.781, 7.489, 12.642], [9.416, 6.224, 5.366], [9.2, 7.764, 5.861], [9.574, 3.696, 9.997], [5.796, 5.894, 9.809], [2.924, 0.931, 17.202], [2.23, 9.157, 10.961], [2.36, 8.408, 9.55], [8.571, 9.499, 8.814], [10.389, 3.931, 8.662], [7.257, 5.986, 12.739], [8.442, 1.547, 9.142], [7.911, 8.523, 13.198], [1.926, 6.896, 9.225], [8.317, 0.588, 12.96], [9.216, 4.729, 6.02], [3.746, 9.859, 6.486], [6.428, 7.874, 8.347], [5.076, 3.48, 5.858], [2.205, 9.547, 5.946], [0.645, 10.102, 5.79], [0.906, 2.618, 6.121], [0.977, 9.071, 8.757], [0.717, 1.18, 5.318], [4.483, 4.709, 12.882], [3.995, 2.358, 6.387], [5.842, 6.102, 6.425], [2.51, 2.918, 5.995], [4.596, 0.791, 8.769], [4.061, 0.851, 10.268], [0.59, 2.769, 7.741], [10.373, 3.712, 5.444], [10.492, 1.377, 10.872], [10.183, 8.895, 5.095], [5.592, 7.703, 13.814], [5.942, 1.791, 12.901], [0.319, 2.356, 14.323], [9.813, 4.639, 21.083], [7.916, 8.479, 18.851], [8.07, 9.724, 17.272], [2.708, 8.853, 17.333], [1.064, 0.504, 21.376], [6.313, 8.412, 22.473], [2.809, 3.166, 22.475], [6.313, 9.886, 21.084], [8.178, 3.553, 15.786], [0.964, 9.841, 17.564], [6.312, 1.914, 20.89], [1.047, 0.738, 19.143], [4.56, 0.801, 19.247], [4.561, 1.869, 22.848], [1.063, 1.874, 22.848], [4.837, 3.227, 18.458], [9.894, 2.049, 18.812], [9.812, 3.168, 22.475], [2.814, 9.889, 21.089], [9.723, 7.242, 18.777], [6.31, 3.165, 22.475], [1.121, 3.302, 19.15], [1.063, 7.122, 22.849], [9.816, 8.417, 22.477], [4.403, 10.033, 17.444], [2.813, 1.916, 20.89], [0.995, 8.406, 19.059], [4.562, 0.502, 21.375], [4.56, 5.751, 21.368], [6.371, 1.907, 18.808], [6.316, 7.163, 20.886], [4.789, 8.451, 18.66], [8.058, 1.87, 22.846], [9.521, 1.902, 15.559], [4.784, 9.385, 15.61], [2.931, 2.222, 18.731], [8.063, 7.119, 22.842], [1.062, 5.756, 21.372], [6.397, 7.049, 18.675], [1.059, 4.316, 22.902], [8.052, 3.246, 18.353], [9.836, 8.567, 17.183], [2.607, 5.996, 17.314], [4.561, 4.31, 22.896], [1.037, 4.652, 17.647], [1.035, 10.328, 15.581], [9.819, 1.918, 20.892], [2.813, 8.415, 22.475], [6.81, 8.097, 16.522], [2.926, 2.744, 12.114], [2.013, 8.183, 14.16], [8.12, 0.815, 19.278], [8.061, 4.312, 22.898], [8.069, 6.028, 19.333], [9.815, 9.889, 21.088], [8.52, 10.31, 15.264], [4.602, 5.969, 19.1], [6.312, 4.636, 21.083], [2.842, 7.393, 18.743], [6.359, 0.488, 17.348], [4.564, 7.117, 22.842], [2.811, 7.166, 20.888], [9.823, 7.168, 20.889], [2.708, 3.545, 17.136], [8.061, 5.751, 21.371], [4.695, 6.633, 15.889], [2.809, 4.638, 21.086], [8.062, 0.501, 21.375], [4.565, 9.559, 22.9], [8.061, 9.561, 22.901], [1.065, 9.564, 22.905], [4.446, 4.811, 17.074], [6.687, 5.303, 17.279], [2.191, 0.261, 13.331], [0.913, 5.948, 19.213], [2.692, 2.43, 14.696], [6.6, 3.982, 13.734], [10.456, 2.963, 16.991], [4.862, 3.756, 15.488], [2.121, 4.916, 14.637], [9.645, 0.664, 17.314], [3.128, 6.401, 13.94], [2.084, 0.783, 11.199]]}, "structure_after_r2SCAN": {"cell_angstrom": [10.5, 10.5, 28.0], "elements": "Si Si Si O O Si O Si O O O O O Si O Si O Si O O O Si O O Si O O O O O Si Si Si O Si Si O Si O O O O Si O Si O O O O O Si Si O O O Si Si O O O Si O O Si O O O O O O O O O O Hf O Hf Hf Hf O O Hf O O O O O O Hf Hf O Hf Hf O O Hf Hf O O Hf Hf Hf O O O Hf O Hf O Hf Hf O O O O O Hf O O Hf O O O O O O O O O O Hf O O O O O Hf O O Hf O O O Hf O O O Ac Ac O O O O Ce Ce", "tags": "01111111100001010101110111110010001100111110011111000000000100001001011121112222112112211221212212122121211122121112112211112121121122212122222111111111111", "positions_angstrom": [[6.223, 4.49, 6.463], [5.275, 4.498, 9.12], [9.253, 2.106, 10.39], [2.967, 5.083, 10.98], [10.923, 9.3, 13.02], [2.554, 5.386, 9.429], [1.188, 4.651, 9.19], [8.845, 3.793, 16.821], [10.206, 4.762, 16.999], [4.187, 0.811, 5.813], [7.568, 8.087, 5.915], [6.368, 3.982, 7.991], [7.666, 4.291, 5.716], [6.334, 7.356, 15.238], [9.73, 7.758, 7.396], [3.956, 3.94, 11.6], [4.166, 2.169, 8.007], [7.345, 0.907, 12.106], [9.373, 4.705, 7.65], [8.19, 2.271, 11.638], [5.082, 3.549, 10.454], [1.884, 9.166, 13.819], [4.89, 8.663, 6.268], [4.129, 8.143, 9.659], [9.325, 9.329, 13.389], [3.778, 4.83, 8.504], [6.443, 7.859, 11.108], [7.028, 0.061, 10.762], [3.679, 10.112, 8.106], [10.27, 10.38, 7.123], [7.506, 0.185, 9.194], [9.988, 9.17, 8.137], [6.169, 7.696, 6.724], [6.127, 0.39, 8.288], [5.618, 7.505, 9.728], [7.372, 7.116, 12.241], [9.416, 6.224, 5.366], [9.2, 7.764, 5.861], [9.587, 3.613, 9.998], [5.698, 5.898, 9.77], [3.675, 0.298, 16.871], [2.181, 9.176, 10.906], [2.405, 8.422, 9.518], [8.571, 9.499, 8.814], [10.389, 3.931, 8.662], [7.806, 5.625, 11.981], [8.386, 1.539, 9.133], [8.606, 8.085, 12.712], [2.098, 6.892, 9.158], [8.586, 0.202, 12.898], [9.216, 4.729, 6.02], [3.746, 9.859, 6.486], [6.428, 7.874, 8.347], [5.076, 3.48, 5.858], [2.205, 9.547, 5.946], [0.645, 10.102, 5.79], [0.906, 2.618, 6.121], [0.977, 9.071, 8.757], [0.717, 1.18, 5.318], [4.661, 4.674, 12.879], [3.995, 2.358, 6.387], [5.842, 6.102, 6.425], [2.51, 2.918, 5.995], [4.596, 0.791, 8.769], [4.036, 0.854, 10.257], [0.59, 2.769, 7.741], [10.373, 3.712, 5.444], [10.57, 1.25, 10.713], [10.183, 8.895, 5.095], [6.532, 6.984, 13.68], [6.198, 1.487, 13.033], [0.959, 1.598, 13.836], [10.562, 3.957, 20.751], [8.679, 7.822, 18.594], [8.825, 9.129, 17.05], [3.418, 8.188, 16.96], [1.813, -0.178, 21.044], [7.062, 7.73, 22.14], [3.558, 2.484, 22.143], [7.062, 9.204, 20.751], [8.875, 2.944, 15.388], [1.675, 9.199, 17.251], [7.061, 1.232, 20.558], [1.815, 0.088, 18.818], [5.292, 0.127, 18.934], [5.31, 1.187, 22.516], [1.812, 1.192, 22.516], [5.623, 2.552, 18.175], [10.653, 1.437, 18.454], [10.562, 2.486, 22.143], [3.563, 9.207, 20.757], [10.476, 6.553, 18.455], [7.059, 2.482, 22.142], [1.805, 2.642, 18.771], [1.812, 6.44, 22.516], [10.565, 7.735, 22.145], [5.128, 9.388, 17.143], [3.562, 1.234, 20.557], [1.752, 7.768, 18.765], [5.311, -0.18, 21.042], [5.309, 5.069, 21.036], [7.12, 1.229, 18.487], [7.065, 6.48, 20.554], [5.488, 7.811, 18.374], [8.808, 1.187, 22.514], [10.201, 1.255, 15.14], [5.548, 8.755, 15.309], [3.625, 1.553, 18.436], [8.813, 6.437, 22.51], [1.811, 5.074, 21.04], [7.163, 6.435, 18.352], [1.808, 3.634, 22.569], [8.801, 2.558, 17.969], [10.572, 7.914, 16.911], [3.401, 5.416, 16.953], [5.31, 3.628, 22.564], [1.764, 4.016, 17.143], [1.628, 9.754, 15.306], [10.568, 1.236, 20.559], [3.562, 7.733, 22.143], [7.571, 7.474, 16.33], [3.174, 2.65, 12.189], [2.402, 7.613, 13.884], [8.855, 0.114, 18.942], [8.81, 3.63, 22.565], [8.806, 5.363, 19.008], [10.564, 9.207, 20.756], [9.183, 9.635, 15.006], [5.344, 5.324, 18.822], [7.061, 3.954, 20.751], [3.569, 6.777, 18.439], [7.07, -0.174, 17.039], [5.313, 6.435, 22.509], [3.56, 6.484, 20.556], [10.572, 6.486, 20.557], [3.508, 2.931, 16.947], [8.81, 5.069, 21.038], [5.448, 6.087, 15.76], [3.558, 3.956, 20.754], [8.811, -0.181, 21.043], [5.314, 8.877, 22.568], [8.81, 8.879, 22.568], [1.814, 8.882, 22.573], [5.232, 4.167, 16.909], [7.423, 4.639, 16.957], [2.982, -0.274, 13.208], [1.691, 5.292, 18.811], [3.499, 1.801, 14.546], [7.075, 3.879, 13.383], [11.235, 2.282, 16.563], [5.406, 3.381, 15.158], [2.269, 4.324, 14.984], [10.38, 0.036, 17.005], [3.45, 5.863, 14.414], [2.118, 0.748, 11.353]]}, "run_times": ["melt and quench of 2 cells with the learned potential PET-MAD, 64 runs (155 atoms): 1,849 to 4,348 s each on 4 vCPUs (AMD EPYC, Intel Xeon).", "r²SCAN relaxation, 128 runs (155 atoms): 403 to 8,822 s each on 16 vCPUs (AMD EPYC, Intel Xeon).", "HSE06 single point, 4 runs (155 atoms): 722 to 1,228 s each on 16 vCPUs (AMD EPYC, Intel Xeon)."]}